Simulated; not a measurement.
{"formula": "NaInCr2O8·2H2O", "space_group": "C2/m", "property": "Seebeck coefficient against doping and temperature", "of": {"carriers": "electrons"}, "method": {"name": "Boltzmann equation at a constant relaxation time, on r²SCAN's bands with spin–orbit coupling", "program": "The DFT code and BoltzTraP2 26.3.1", "known_error": "In our only tests with gaps over 1 eV in r²SCAN, on three oxides and TiCoSb, whose gaps reach 2.2 eV, it fell short of all 14 measured coefficients, typically by a third."}, "notes": ["BoltzTraP2 interpolated the bands from 200 k-points that symmetry leaves distinct, and misses further points near the edges by about 1 meV.", "Each mass is that of one parabolic band with as many electrons and the same conductivity or Seebeck coefficient.", "The values without an axis are for grains of all orientations side by side. In so low a symmetry the axes are the conductivity's principal ones, which are found anew at each doping and temperature.", "While one sign of carrier conducts, the coefficient depends on how the relaxation time changes with energy, and not on its length. The second set of values has scattering in proportion to the density of states, which in doped crystals missed measurements by more, nearly always falling short, and sometimes had the wrong sign.", "Doping only moves the Fermi level in the static crystal's bands, which is crude at 10²¹ per cm³. Phonon drag and polarons are left out, and whether the crystal can be so doped or so heated isn't calculated.", "The remaining notes are on the crystal's structure and ground state.", "In a chromate or an alkali metal's vanadate, the gap in r²SCAN can be too wide, as four were by 15 to 23% in our tests."], "caution": "Some of these results are doubtful; see the notes after them.", "values": {"net_doping_per_cm3": [1e+18, 1e+19, 1e+20, 1e+21], "seebeck_coefficient_microvolt_per_K": {"300 K": [-750, -551, -354, -161], "600 K": [-800, -602, -404, -204], "900 K": [-828, -630, -431, -232]}, "seebeck_coefficient_with_scattering_by_density_of_states_microvolt_per_K": {"300 K": [-694, -496, -302, -131], "600 K": [-775, -576, -378, -183], "900 K": [-810, -612, -413, -215]}, "seebeck_coefficient_by_axis_microvolt_per_K": {"best conducting": {"300 K": [-746, -548, -351, -159], "600 K": [-801, -603, -404, -206], "900 K": [-832, -634, -436, -237]}, "second": {"300 K": [-753, -555, -357, -166], "600 K": [-805, -607, -408, -209], "900 K": [-831, -633, -434, -234]}, "third": {"300 K": [-750, -552, -354, -158], "600 K": [-792, -593, -394, -193], "900 K": [-816, -618, -419, -219]}}, "conductivity_over_relaxation_time_1e18_per_ohm_m_s": {"300 K": [0.0068, 0.068, 0.68, 6.3], "600 K": [0.005, 0.05, 0.5, 4.6], "900 K": [0.0037, 0.037, 0.37, 3.4]}, "conductivity_over_relaxation_time_by_axis_1e18_per_ohm_m_s": {"best conducting": {"300 K": [0.0082, 0.081, 0.81, 7.4], "600 K": [0.0059, 0.059, 0.59, 5.5], "900 K": [0.0044, 0.044, 0.44, 4.1]}, "second": {"300 K": [0.0074, 0.074, 0.73, 6.9], "600 K": [0.0056, 0.056, 0.56, 5.3], "900 K": [0.0042, 0.042, 0.42, 3.9]}, "third": {"300 K": [0.005, 0.05, 0.49, 4.6], "600 K": [0.0035, 0.035, 0.35, 3.2], "900 K": [0.0025, 0.025, 0.24, 2.3]}}, "fermi_level_above_the_conduction_band_bottom_eV": {"300 K": [-0.16, -0.1, -0.04, 0.03], "600 K": [-0.38, -0.26, -0.14, -0.01], "900 K": [-0.62, -0.44, -0.26, -0.07]}, "conductivity_mass_in_electron_masses": {"300 K": [4.1, 4.1, 4.2, 4.5], "600 K": [5.6, 5.6, 5.7, 6.1], "900 K": [7.6, 7.6, 7.7, 8.2]}, "seebeck_mass_in_electron_masses": {"300 K": [7.3, 7.3, 7.2, 6.8], "600 K": [5.4, 5.4, 5.3, 5.0], "900 K": [4.5, 4.5, 4.4, 4.2]}, "highest_power_factor_over_relaxation_time_1e10_W_per_m_K2_s": {"300 K": 17, "600 K": 19, "900 K": 18}, "doping_at_that_power_factor_per_cm3": {"300 K": 8e+20, "600 K": 1e+21, "900 K": 1e+21}, "seebeck_coefficient_at_that_power_factor_microvolt_per_K": {"300 K": -177, "600 K": -204, "900 K": -232}, "gap_of_these_bands_eV": 2.95}, "structure": {"cell": {"a": 10.773, "b": 5.608, "c": 7.323, "beta": 112.5}, "sites": [["Na", "2a", 0, 0, 0], ["In", "2c", 0, 0, 0.5], ["Cr", "4i", 0.386, 0, 0.1765], ["O", "4i", 0.2104, 0, 0.5601], ["O", "4i", 0.251, 0, 0.2222], ["O", "4i", 0.3483, 0, 0.943], ["O", "8j", 0.0232, 0.2547, 0.7278], ["H", "4i", 0.2456, 0, 0.4548], ["H", "4i", 0.2796, 0, 0.6944]], "relaxed_in": "r²SCAN", "starting_structure": "a measured one from the Crystallography Open Database"}, "ground_state": {"method": "r²SCAN", "program": "dft", "energy_above_hull_meV_per_atom": 0, "magnetic_order": "none"}, "notes_on_the_results": {"notes": ["The bands have a gap of 2.95 eV, against a gap of 2.95 eV without spin–orbit coupling.", "Within 0.3 eV of their bottom, the conduction bands have minima at the zone-boundary point k = (1, 0, −0.5) (one valley), at a point near k = (0, 0.31, 0) (2 valleys, 0.01 eV higher), at the zone-boundary point k = (1, 0, 0) (one valley, 0.23 eV higher) and at a point near k = (0.25, 0, 0.3) (2 valleys, 0.27 eV higher). Here k is in the reciprocal axes of the conventional cell. Valleys with a barrier of under 15 meV between them count as one.", "The highest power factor is sought among the dopings of 10¹⁷ to 10²¹ per cm³ that give the coefficient the carriers' own sign, and leave the Fermi level within 0.5 eV of the gap. At 600 and 900 K it is still rising at one of those limits."]}, "run_times": {"this_property": ["r²SCAN+SOC single point with band energies, 2 runs (18 atoms, 48 k-points): 16 s (bands at 58 k-points) and 50 s (bands at 178 k-points) on 16 vCPUs (AMD EPYC).", "BoltzTraP2, band interpolation and Boltzmann transport (18 atoms, 13 bands, 200 irreducible k-points): 6 s on 4 vCPUs (AMD EPYC).", "BoltzTraP2, band interpolation and search for valleys (18 atoms, 13 bands, 200 irreducible k-points): 3 s on 4 vCPUs (AMD EPYC).", "Together these used 18 vCPU-minutes."]}}